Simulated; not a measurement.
{"formula": "Sc3SnN2", "space_group": "P6_3/mmc", "property": "band gap", "method": {"name": "HSE06, without phonons or spin–orbit coupling, but for the values that name the coupling", "program": "dft", "known_error": "In our tests HSE06 closed several narrow gaps, of up to 0.3 eV, and an optical one of 0.75 eV. A zero can also be false where the real crystal has a lower symmetry."}, "notes": ["The calculation keeps the crystal's symmetry, so it could miss a gap that needs orbitals or charges to order, or atoms to pair."], "values": {"band_gap_eV": 0.0, "band_gap_with_spin_orbit_eV": 0.0}, "structure": {"cell": {"a": 3.258, "c": 19.581}, "sites": [["Sc", "2a", 0, 0, 0], ["Sc", "4f", "1/3", "2/3", 0.1253], ["Sn", "2b", 0, 0, 0.25], ["N", "4f", "1/3", "2/3", 0.5681]], "relaxed_in": "r²SCAN", "starting_structure": "a calculated one from the Open Quantum Materials Database"}, "ground_state": {"method": "r²SCAN", "program": "dft", "energy_above_hull_meV_per_atom": 6, "band_gap_eV": 0.0, "band_gap_with_spin_orbit_eV": 0.0, "magnetic_order": "none"}, "notes_on_the_results": {"notes": ["When HSE06 is made self-consistent with spin–orbit coupling, there is still no gap."]}, "run_times": {"this_property": ["HSE06 single point with band energies (12 atoms, 128 k-points, bands at 7 k-points): 1.9 min on 16 vCPUs (AMD EPYC).", "r²SCAN+SOC single point with band energies (12 atoms, 200 k-points, with a search for the band edges over many further k-points): 11 s on 16 vCPUs (AMD EPYC).", "HSE06+SOC single point with band energies (12 atoms, 128 k-points, bands at 3 k-points): 2.5 min on 32 vCPUs (AMD EPYC).", "Together these used 1.9 vCPU-hours."]}}